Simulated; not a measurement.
{"fragment": "Cu", "formula": "Cu", "face": "Cu(111)", "about": "Part of a network of reactions for the thermal atomic layer deposition of Cu on itself. The slab was cut from the crystal at rev-vdW-DF2's lattice (a = 3.608 Å), and is 6.2 Å thick, with its lowest 50% of atoms held. In rev-vdW-DF2's tests of this slab with Cl, CO and an adatom, a finer k-mesh than the energies' moved an energy of adsorption by up to 0.02 eV (1.4%), a wider cell (where the site was the same) by 0.03 eV (2.2%), and more held layers by 0.04 eV (3.0%), where the percentages are of those energies' mean size.", "method": "Plane-wave PAW DFT. rev-vdW-DF2 made the structures and vibrations, from starts that learned potentials proposed, and r²SCAN+rVV10, optB88-vdW and RPBE are single points on those structures. optB88-vdW is close kin to rev-vdW-DF2, so their agreement shows little, and RPBE has no dispersion, so it binds large fragments too weakly. A star marks what is adsorbed. Each fragment is alone in its cell on a clean face, where a film that grows is crowded and rough. Energies are electronic, with no zero-point energy unless they say so. The slab is Cu64, with its lowest 32 atoms held, in a cell of 0.90 nm² by 22.5 Å, with a dipole correction. Its k-mesh is 2×2 shifted for structures and 4×4 shifted for energies, which are extrapolated from a Gaussian smearing of 0.2 eV. Each energy had a search for lower electronic states. rev-vdW-DF2's also tested for a magnet, and the other methods have spin only where it found one. Free molecules and solids were relaxed in rev-vdW-DF2 too, in cells and meshes of their own, and each method has one cutoff for them and the slab. Atoms count as bonded within 1.22 times the sum of their covalent radii plus 0.1 Å, and hollows of different stacking aren't told apart. Wavenumbers are with the slab held still, so by the reduced mass the stretch of a bond to one of its atoms is too low, by up to about half where that atom is much the lighter.", "search": "The learned potential PET-MAD relaxed 32 starts, which were made by docking it at random sites. Another learned potential relaxed 48 more starts. DFT relaxed 3 of the proposed structures.", "known_errors": ["Against 9 binding energies of H, O and small molecules on Ru, Rh and Ir, derived from measurements, the mean absolute error was 0.33 eV (29% of the mean size) in rev-vdW-DF2, 0.49 (43%) in r²SCAN+rVV10, 0.33 (29%) in optB88-vdW and 0.29 (25%) in RPBE. In rev-vdW-DF2, all of them were too strong. RPBE's error is mostly that of NH₃ and two alkanes, which it binds too weakly or not at all. In rev-vdW-DF2, 7 differences between them of over 0.2 eV (0.61 on average) were 25% off, and 100% had the right sign. So rev-vdW-DF2 missed our pass mark (0.2 eV and 25%, with differences under 50% off and 85% right in sign). Trends between faces are barely tested. No measured case had a halogen, a precursor or a large ligand, or was on Mo or a compound.", "A random 75 early fragments were searched again, about three times as hard and from another seed. In rev-vdW-DF2 that found a state over 0.1 eV lower (3% of a mean formation energy) in 6 of them, by at most 0.8 eV. The larger ones among them had had about 50 to 65 starts on PET-MAD, where later ones have 112."], "formation_energy_eV": {"reaction": "Cu(solid) → Cu*", "rev-vdW-DF2": 0.81, "r²SCAN+rVV10": 0.97, "optB88-vdW": 0.76, "RPBE": 0.7, "range": "0.27 eV, 33% of their mean size (0.21 eV without RPBE)", "signs": "agree"}, "in_rev-vdW-DF2": {"bonded": "Cu to 3 Cu", "bonds_to_the_slab_Å": {"Cu1–Cu(s)": [2.38, 2.38, 2.39]}, "bader_charge_e": 0.02, "work_function_eV": {"clean": 5.02, "with_it": 4.69}, "d_band_centre_of_the_bonded_atoms_when_clean_eV": -2.44, "largest_move_of_a_slab_atom_Å": 0.03, "wavenumbers_cm-1": "84 86 178", "structure_Å": "Cu1 0.00 0.00 1.85; Cu(s) -1.31 0.76 0.00; Cu(s) -0.01 -1.50 0.00; Cu(s) 1.29 0.76 0.00"}, "run_times": ["a search for a fragment's poses with the learned potential PET-MAD (65 atoms): 57 s on 16 vCPUs (AMD EPYC).", "relaxations with a learned potential, and not DFT (65 atoms): 5 s on one shared H100.", "rev-vdW-DF2 relaxation of a slab, 4 runs (64 to 65 atoms): 33 to 101 s each on 16 vCPUs (AMD EPYC, Intel Xeon).", "rev-vdW-DF2 single point on a slab, with a search for lower electronic states, 3 runs (64 to 65 atoms): 61 to 339 s each on 16 vCPUs (AMD EPYC, Intel Xeon).", "r²SCAN+rVV10 single point on a slab, with a search for lower electronic states, 2 runs (64 to 65 atoms): 156 to 224 s each on 16 vCPUs (AMD EPYC).", "optB88-vdW single point on a slab, with a search for lower electronic states, 2 runs (64 to 65 atoms): 51 to 115 s each on 16 vCPUs (AMD EPYC, Intel Xeon).", "RPBE single point on a slab, with a search for lower electronic states, 2 runs (64 to 65 atoms): 42 to 46 s each on 16 vCPUs (AMD EPYC).", "rev-vdW-DF2 force constants of an adsorbate by finite differences in the DFT code (65 atoms): 71 s on 16 vCPUs (AMD EPYC)."]}